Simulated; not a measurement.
{"material": "Pb on H-terminated diamond(001)", "family": "contacts to diamond", "design": {"semiconductor": "diamond", "face": "(001)", "contact": "Pb", "termination": "H"}, "name": "Pb on H-terminated diamond(001)", "semiconductor": "diamond", "semiconductor_face": "(001)", "contact": "Pb", "contact_structure": "fcc", "contact_space_group": "Fm-3m", "spin": "none, so any magnetic order is left out", "terminating_element": "H", "segregated_element": null, "method": "Periodic cells of alternating semiconductor and contact, each with two interfaces and its own orientation of the contact, which takes the strain. The learned potential PET-MAD chose each cell's endings and arrangement. Our DFT code then relaxed all but the semiconductor's middle in r²SCAN (PAW, 480 eV). A barrier joins r²SCAN's Fermi level to the bulk's HSE06 band edges through the electrostatic potential in that middle, with spin–orbit coupling in the valence edge. It and the interface energy are means of the cell's two interfaces. The interface energy is against the bulk semiconductor and the strained contact, whose strain energy is the learned potential's, at the chemical potentials given, which are in the middle of any range that is left free, and against the pure element for any added atoms. That with no reservoir has each cell at the potentials that favour it least, of those that the two crystals allow. A relaxation has settled once its forces are under 0.12 eV/Å and the next step promises under 0.03 eV, or once they are under 0.35 eV/Å and two steps have gained under 0.03 eV.", "check_against_measurements": {"summary": "This method failed its comparison with measurements on such contacts. Against published hole barriers of 38 contacts on bare or terminated diamond, it was 0.62 eV off (root mean square), and 0.31 eV too high on average. The difference between two contacts or terminations was 0.66 eV off, which ties with the 0.67 eV of predicting none. Compounds and interface energies are unchecked. That comparison came before terminated faces were made to keep their order, and a rerun of most of those cases was no better. The calculated gap is 5.30 eV, against a measured 5.47 (as quoted by Baumann and Nemanich, Journal of Applied Physics 83, 2072, 1998). So these values are this method's, and aren't known to be a real contact's.", "properties": {}}, "notes": ["with one cell, the barrier is that of the arrangement found, and another search could give a different one", "every interface is clean and at 0 K; the search lets the outer 3 to 4 Å of each crystal mix, which for a reactive metal can take up most or all of the contact, as that may be only 11 Å thick", "the search is short and can miss the lowest arrangement, and the barriers have no image lowering or band bending", "the k-mesh is shifted to leave out the zone's centre, so states at a band's very edge aren't sampled; a negative barrier means that the Fermi level lies in the band, and its size is rough", "VASP supplied the band edges' small steps from the k-mesh to the true extrema, and the spin–orbit shift", "each face has one terminating atom for each of its outer atoms, and the search favoured arrangements that keep that layer on it under the contact"], "caution": "Some of these results are doubtful; see the notes after them.", "electron_barrier_eV": 4.88, "hole_barrier_eV": 0.42, "hse06_band_gap_eV": 5.3, "interface_energy_J_per_m2": 0.69, "interface_energy_with_no_reservoir_J_per_m2": 0.69, "values_are": "means over the cells", "cells_without_a_result": 0, "barrier_standard_error_eV": 0.14, "barrier_standard_error_is": "from the 0.14 eV by which such a contact's cells usually scatter", "chemical_potentials_against_the_elements_eV": {"C": 0.0, "Pb": 0.0}, "cells": [{"contact_face": "(100)", "contact_strains_percent": [0.8, 0.8], "area_angstrom2": 25.4, "formula": "C88H8Pb10", "electron_barrier_eV": 4.88, "hole_barrier_eV": 0.42, "interface_energy_J_per_m2": 0.69, "k_mesh": [6, 6, 1], "largest_force_eV_per_angstrom": 0.174, "relaxation_settled": true, "thickest_mixed_layer_angstrom": 0.0, "contact_atoms": 10, "contact_atoms_over_3.6_angstrom_from_the_semiconductors": 10, "structure_from_the_learned_potential": {"lattice_angstrom": [[5.035, 0.0, 0.0], [0.0, 5.035, 0.0], [1.184, 4.508, 38.893]], "species": ["Pb", "Pb", "Pb", "H", "H", "H", "H", "C", "C", "C", "C", "C", "C", "C", "C", "C", "C", "C", "C", "C", "C", "C", "C", "C", "C", "C", "C", "C", "C", "C", "C", "C", "C", "C", "C", "C", "C", "C", "C", "C", "C", "C", "C", "C", "C", "C", "C", "C", "C", "C", "C", "C", "C", "C", "C", "C", "C", "C", "C", "C", "C", "C", "C", "C", "C", "C", "C", "C", "C", "C", "C", "C", "C", "C", "C", "C", "C", "C", "C", "C", "C", "C", "C", "C", "C", "C", "C", "C", "C", "C", "C", "C", "C", "C", "C", "H", "H", "H", "H", "Pb", "Pb", "Pb", "Pb", "Pb", "Pb", "Pb"], "cartesian_positions_angstrom": [[1.21, 0.188, -16.171], [3.72, 2.571, -16.087], [3.728, 0.045, -14.152], [2.524, 3.76, -10.715], [5.037, 3.762, -10.715], [2.522, 1.27, -10.714], [-0.0, 1.272, -10.715], [2.521, 3.324, -9.714], [5.038, 3.325, -9.714], [0.001, 1.708, -9.714], [2.519, 1.707, -9.714], [1.262, 3.68, -8.905], [3.779, 3.682, -8.905], [1.26, 1.351, -8.904], [3.778, 1.352, -8.905], [1.258, -0.003, -8.094], [3.776, -0.001, -8.094], [3.778, 2.517, -7.915], [1.26, 2.516, -7.916], [-0.001, -0.0, -7.169], [2.518, 5.034, -7.168], [0.001, 2.517, -7.066], [2.519, 2.517, -7.065], [5.035, 1.244, -6.227], [2.518, 1.243, -6.227], [5.036, 3.791, -6.227], [2.519, 3.791, -6.226], [1.259, 1.244, -5.339], [3.776, 1.245, -5.338], [1.26, 3.791, -5.338], [3.778, 3.791, -5.337], [1.259, 2.517, -4.454], [3.777, 2.518, -4.454], [1.259, 0.0, -4.443], [3.777, 0.0, -4.444], [2.518, 2.518, -3.561], [2.518, 0.0, -3.561], [0.0, 2.518, -3.561], [0.0, 0.0, -3.561], [2.518, 3.777, -2.67], [2.518, 1.259, -2.67], [0.0, 3.777, -2.67], [0.0, 1.259, -2.67], [3.777, 1.259, -1.78], [3.777, 3.777, -1.78], [1.259, 1.259, -1.78], [1.259, 3.777, -1.78], [3.777, 2.518, -0.89], [3.777, 5.036, -0.89], [1.259, 2.518, -0.89], [1.259, 5.036, -0.89], [0.0, 0.0, 0.0], [0.0, 2.518, 0.0], [2.518, 0.0, 0.0], [2.518, 2.518, 0.0], [0.0, 1.259, 0.89], [0.0, 3.777, 0.89], [2.518, 1.259, 0.89], [2.518, 3.777, 0.89], [1.259, 3.777, 1.78], [1.259, 1.259, 1.78], [3.777, 3.777, 1.78], [3.777, 1.259, 1.78], [1.259, 0.0, 2.67], [1.259, 2.518, 2.67], [3.777, 0.0, 2.67], [3.777, 2.518, 2.67], [2.518, 2.518, 3.561], [2.518, 0.0, 3.561], [5.036, 2.518, 3.561], [5.036, 0.0, 3.561], [2.517, 1.245, 4.449], [5.034, 3.789, 4.448], [5.034, 1.246, 4.45], [2.518, 3.79, 4.45], [1.258, 1.246, 5.338], [3.776, 3.79, 5.338], [1.258, 3.79, 5.338], [3.775, 1.246, 5.337], [3.775, 2.517, 6.176], [1.258, 2.518, 6.177], [3.776, 0.001, 6.279], [1.257, -0.0, 6.279], [5.033, 2.517, 7.027], [2.516, 2.518, 7.028], [2.517, -0.001, 7.204], [5.035, 0.0, 7.204], [2.517, 3.682, 8.017], [5.033, 1.353, 8.015], [2.515, 1.353, 8.015], [5.035, 3.682, 8.016], [3.777, 3.326, 8.826], [3.774, 1.708, 8.825], [1.256, 1.709, 8.825], [1.26, 3.325, 8.825], [3.779, 3.763, 9.827], [3.777, 1.275, 9.827], [1.257, 3.756, 9.828], [1.254, 1.278, 9.828], [-0.014, 2.48, 13.273], [-0.061, -0.038, 15.214], [2.491, 2.374, 15.302], [4.91, 2.234, 17.915], [2.393, 4.796, 17.589], [2.402, 2.28, 20.438], [4.917, 4.825, 20.105]]}, "structure_relaxed_in_r2scan": {"lattice_angstrom": [[5.035, 0.0, 0.0], [0.0, 5.035, 0.0], [1.337, 4.282, 38.771]], "species": ["Pb", "Pb", "Pb", "H", "H", "H", "H", "C", "C", "C", "C", "C", "C", "C", "C", "C", "C", "C", "C", "C", "C", "C", "C", "C", "C", "C", "C", "C", "C", "C", "C", "C", "C", "C", "C", "C", "C", "C", "C", "C", "C", "C", "C", "C", "C", "C", "C", "C", "C", "C", "C", "C", "C", "C", "C", "C", "C", "C", "C", "C", "C", "C", "C", "C", "C", "C", "C", "C", "C", "C", "C", "C", "C", "C", "C", "C", "C", "C", "C", "C", "C", "C", "C", "C", "C", "C", "C", "C", "C", "C", "C", "C", "C", "C", "C", "H", "H", "H", "H", "Pb", "Pb", "Pb", "Pb", "Pb", "Pb", "Pb"], "cartesian_positions_angstrom": [[1.311, 0.112, -15.921], [3.678, 2.51, -15.941], [3.814, -0.027, -13.913], [2.519, 3.758, -10.732], [5.036, 3.76, -10.732], [2.518, 1.273, -10.733], [-0.0, 1.276, -10.735], [2.518, 3.328, -9.726], [5.035, 3.329, -9.726], [-0.001, 1.706, -9.729], [2.518, 1.705, -9.728], [1.259, 3.685, -8.917], [3.776, 3.685, -8.915], [1.258, 1.351, -8.919], [3.777, 1.351, -8.916], [1.259, 0.001, -8.106], [3.776, 0.001, -8.104], [3.778, 2.518, -7.92], [1.261, 2.518, -7.922], [0.001, -0.001, -7.18], [2.516, 5.037, -7.178], [0.002, 2.517, -7.071], [2.519, 2.518, -7.071], [5.034, 1.243, -6.234], [2.516, 1.245, -6.233], [5.036, 3.791, -6.234], [2.517, 3.792, -6.234], [1.257, 1.242, -5.34], [3.776, 1.242, -5.342], [1.259, 3.792, -5.341], [3.777, 3.791, -5.343], [1.259, 2.518, -4.457], [3.777, 2.517, -4.458], [1.259, -0.0, -4.444], [3.776, -0.001, -4.447], [2.518, 2.518, -3.561], [2.518, 0.0, -3.561], [0.0, 2.518, -3.561], [0.0, 0.0, -3.561], [2.518, 3.777, -2.67], [2.518, 1.259, -2.67], [0.0, 3.777, -2.67], [0.0, 1.259, -2.67], [3.777, 1.259, -1.78], [3.777, 3.777, -1.78], [1.259, 1.259, -1.78], [1.259, 3.777, -1.78], [3.777, 2.518, -0.89], [3.777, 5.036, -0.89], [1.259, 2.518, -0.89], [1.259, 5.036, -0.89], [0.0, 0.0, 0.0], [0.0, 2.518, 0.0], [2.518, 0.0, 0.0], [2.518, 2.518, 0.0], [0.0, 1.259, 0.89], [0.0, 3.777, 0.89], [2.518, 1.259, 0.89], [2.518, 3.777, 0.89], [1.259, 3.777, 1.78], [1.259, 1.259, 1.78], [3.777, 3.777, 1.78], [3.777, 1.259, 1.78], [1.259, 0.0, 2.67], [1.259, 2.518, 2.67], [3.777, 0.0, 2.67], [3.777, 2.518, 2.67], [2.518, 2.518, 3.561], [2.518, 0.0, 3.561], [5.036, 2.518, 3.561], [5.036, 0.0, 3.561], [2.52, 1.245, 4.452], [5.035, 3.79, 4.451], [5.036, 1.246, 4.452], [2.517, 3.79, 4.451], [1.26, 1.242, 5.342], [3.776, 3.794, 5.342], [1.258, 3.791, 5.344], [3.778, 1.244, 5.344], [3.776, 2.52, 6.178], [1.259, 2.516, 6.179], [3.778, 0.001, 6.289], [1.258, -0.001, 6.288], [5.035, 2.518, 7.029], [2.517, 2.518, 7.03], [2.517, 0.0, 7.212], [5.036, -0.001, 7.213], [2.514, 3.686, 8.022], [5.036, 1.35, 8.023], [2.52, 1.351, 8.023], [5.033, 3.685, 8.022], [3.773, 3.329, 8.832], [3.778, 1.705, 8.832], [1.259, 1.705, 8.835], [1.256, 3.327, 8.832], [3.773, 3.758, 9.839], [3.779, 1.272, 9.838], [1.257, 3.761, 9.836], [1.258, 1.276, 9.842], [0.108, 2.67, 13.059], [-0.024, 0.131, 15.088], [2.639, 2.518, 15.074], [4.747, 2.051, 17.782], [2.3, 4.658, 17.597], [2.308, 2.258, 20.332], [4.757, 4.866, 20.148]]}}], "notes_on_the_results": {"notes": ["at hole barriers under 0.59 eV the Fermi level is inside r²SCAN's own valence band, whose holes may hold the barrier up"]}, "run_times": ["structure search with the learned potential PET-MAD (106 atoms): 1,146 s on 16 vCPUs (AMD EPYC).", "r²SCAN relaxation in our DFT code (106 atoms): 213 s on 16 vCPUs (AMD EPYC).", "r²SCAN single point in our DFT code (106 atoms): 169 s on 16 vCPUs (Intel Xeon)."]}